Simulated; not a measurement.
{"formula": "ZrSiAs2", "space_group": "Pm", "property": "optical response and colour of a metal", "method": {"name": "r²SCAN", "program": "dft", "known_error": "In our tests on 21 metals, its reflectance near 633 nm missed the measured one by 4 percentage points in the median, but by 19 to 28 in copper, TiN and AuAl₂, and in an earlier test by 38 in VN."}, "notes": ["The spectrum is that of independent particles, without local fields or spin–orbit coupling. The free electrons' damping isn't calculated, but taken as 0.1 eV. The transitions between bands are smeared by 0.1 eV, and their lifetimes, which would smooth peaks and dips, are left out.", "A reflectance is a flat surface's at normal incidence, and the colour is that of its mirror reflection in daylight. They and ε are means over polarisations. The film is free-standing and has that mean ε, and the sunlight is AM1.5G. The sphere is far smaller than the wavelength, and a value for a range is a mean over photon energy."], "caution": "The crystal's structure or ground state is in some doubt; see the notes after the results.", "values": {"unscreened_plasma_energy_of_free_electrons_eV": null, "polarisation_of_plasmon_and_onset": "none, as they are those of the mean ε", "lowest_plasmon_eV": null, "interband_onset_eV": null, "reflectance_percent": {"450 nm": 51, "550 nm": 54, "633 nm": 49, "650 nm": 49}, "permittivity_at_633_nm": {"ε1": 22, "ε2": 16}, "interband_ε2": {"0.5 eV": 21, "0.75 eV": 19, "1 eV": 18, "1.25 eV": 19, "1.5 eV": 18, "2 eV": 17, "3 eV": 23, "5 eV": 15}, "colour_CIELAB": {"L*": 78, "a*": -3, "b*": 2, "C*": 4}, "sunlight_absorbed_by_an_opaque_piece_percent": 49, "daylight_through_a_10_nm_film_percent": 17, "width_of_hyperbolic_range_eV": 0.0, "absorption_of_a_small_sphere_in_water_um2_per_um3": {"400 to 700 nm": 7.4, "700 to 1350 nm": 2.3}, "mean_interband_ε2_from_800_to_2500_nm": 19}, "structure": {"cell": {"a": 3.861, "b": 3.753, "c": 5.508, "beta": 110.63}, "sites": [["Zr", "1a", 0, 0, 0], ["Si", "1b", 0.0732, 0.5, 0.3948], ["As", "1a", 0.6844, 0, 0.4189], ["As", "1b", 0.4201, 0.5, 0.84]], "relaxed_in": "r²SCAN", "starting_structure": "a calculated one from the Alexandria database"}, "ground_state": {"method": "r²SCAN", "program": "dft", "energy_above_hull_meV_per_atom": 14, "magnetic_order": "none"}, "notes_on_the_results": {"notes": ["In this method it is a semimetal, whose few free carriers depend on how the Fermi level is smeared. Their plasma energy comes out about 0.8 eV (1.0 along b, 0.7 at 15° from a and 0.4 at 36° from c), which is too rough to count as a value, and the plasmon gets none either.", "Up to 8 eV, the mean ε₂ of the transitions between bands has local peaks of 26 at 2.3 eV and 24 at 3.2 eV. It is already over 1 at 0.3 eV, the lowest energy that is looked at, so no onset is given.", "At 633 nm, depending on the polarisation, the reflectance runs from 47 to 53%, a contrast of 5 points by the unrounded values.", "The absorption of a small sphere of it in water has no strong, clear peak between 0.5 and 5 eV, but rises to 35 μm² per μm³ by 5 eV. The sphere's plasmon needs ε₁ near −3.5 and a small ε₂.", "From 3.75 eV to 4.42 eV, ε₁ is negative for one polarisation and positive for another, and that is the widest of several such stretches. But to count as hyperbolic it has to be larger in size than ε₂ in both, and no such range is 0.05 eV wide. Within that stretch it comes nearest at 4.17 eV, where ε is −4.1 + 22i at 54° from a and 3.4 + 19i along b.", "The remaining notes are on the crystal's structure and ground state.", "The ground state's bands, in r²SCAN, touch or overlap only slightly, and that functional can close a real gap."]}, "run_times": {"this_property": ["r²SCAN single point with independent-particle optics (4 atoms, 756 k-points, 28 empty bands, k·p interpolation between the k-points): 39 min on 4 vCPUs (AMD EPYC)."]}}